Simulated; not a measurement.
{"formula": "V2Ru3Ge", "space_group": "Cmmm", "property": "plasma frequency and Fermi velocity", "method": {"name": "r²SCAN", "program": "The DFT code and BoltzTraP2 26.3.1", "known_error": "In our tests on 28 metals, its plasma frequencies missed the measured ones by 13% in the median and were mostly too high, most of all in the magnets Fe and FeSn, at 1.7 and 2.6 times the measured."}, "notes": ["BoltzTraP2 interpolated the bands from 1495 irreducible k-points. The sums over the Fermi surface are at 300 K, without spin–orbit coupling. The plasma frequency is Drude's, unscreened. All electrons are taken to have one mean free path λ, which isn't calculated. Correlations that make electrons heavier are left out.", "These are the figures of the magnetic order that is given, and can change much with that order.", "The remaining notes are on the crystal's structure and ground state.", "r²SCAN can give a metal moments that are too large, or that the real one lacks, and can choose the wrong order."], "caution": "The crystal's structure or ground state is in some doubt; see the notes after the results.", "values": {"plasma_frequency_eV": 2.71, "rms_fermi_velocity_1e5_m_per_s": 2.88, "resistivity_times_mean_free_path_1e-16_ohm_m2": 20.1, "lowest_plasma_frequency_eV": 2.15, "highest_plasma_frequency_eV": 3.24, "resistivity_times_mean_free_path_along_best_axis_1e-16_ohm_m2": 14.3, "resistivity_times_mean_free_path_along_worst_axis_1e-16_ohm_m2": 32.4, "spin_polarisation_of_current_percent": 63}, "structure": {"cell": {"a": 4.213, "b": 12.675, "c": 6.031}, "sites": [["V", "2a", 0, 0, 0], ["V", "2d", 0, 0, 0.5], ["V", "4i", 0, 0.3326, 0], ["Ru", "4l", 0, 0.5, 0.2482], ["Ru", "8n", 0, 0.1679, 0.2541], ["Ge", "4j", 0, 0.3393, 0.5]], "relaxed_in": "r²SCAN", "starting_structure": "a calculated one from the Alexandria database"}, "ground_state": {"method": "r²SCAN", "program": "dft", "energy_above_hull_meV_per_atom": 32, "magnetic_order": "ferrimagnetic", "kind_of_order_is_decided_in_this_method": false}, "notes_on_the_results": {"notes": ["The plasma frequency is 3.24 eV along a, 2.65 along b and 2.15 along c, with a root mean square of 2.71.", "The resistivity times λ is 14.3 × 10⁻¹⁶ Ω m² along a, 20.7 along b and 32.4 along c, with a harmonic mean of 20.1.", "The mean plasma frequency is 2.45 eV for the majority spin and 1.17 eV for the minority spin, which add in squares. In these sums the two spins have 0.40 and 0.06 states per eV and atom, with root-mean-square velocities of 2.79 and 3.47 × 10⁵ m/s. With one relaxation time, the current's spin polarisation is 63%, in favour of the majority spin.", "The remaining notes are on the crystal's structure and ground state.", "The magnetic order is undecided, since the lowest states are too close to rank with confidence."]}, "run_times": {"this_property": ["r²SCAN single point with band energies, 10 runs (12 atoms, 540 k-points, spin-polarised): from 30 s (bands at 99 k-points) to 47 s (bands at 320 k-points) on 16 vCPUs (AMD EPYC), summing to 6.5 min.", "BoltzTraP2, band interpolation and Boltzmann transport, 4 runs (12 atoms, 19 bands): from 7 s (99 irreducible k-points) to 22 s (1,495 irreducible k-points) on 4 vCPUs (AMD EPYC), summing to 47 s.", "Together these used 1.8 vCPU-hours."]}}